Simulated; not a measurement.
{"formula": "RbGaUCl6", "space_group": "P-31c", "property": "electric field gradients and quadrupole couplings", "method": {"name": "r²SCAN+U (U = 1 eV on uranium)", "program": "dft", "known_error": "In our tests on 74 crystals, none a known magnet or with a U, 83 quadrupole couplings lay typically 10% from the measured ones, but small ones can be far off, and in four salts with nearly degenerate d orbitals Fe's Mössbauer splittings were mostly 1.6 to 3 times too large."}, "notes": ["The gradients are for atoms at rest. Vzz is the tensor's principal value of largest size. A coupling is the size of eQVzz/h, for the isotope's tabulated quadrupole moment Q (Stone, IAEA, INDC(NDS)-0833, 2021).", "Spin–orbit coupling is left out, which can move the gradients at and beside U. In our tests it moved some heavy elements' by next to nothing, and Bi's in Bi₂Se₃ by over half.", "The gradients are those of the magnetic state, whose order, uneven filling of the orbitals or slight distortion can give a site a gradient or an asymmetry that the structure's symmetry forbids. Where it makes a site's atoms differ, the largest is given. An NQR line leaves out the hyperfine field of that order, which would split it.", "The remaining notes are on the crystal's structure and ground state.", "The ground state's moments on uranium are the spins alone, without the orbital moments that spin–orbit coupling brings. The real moments on uranium, and their order, may be quite different, or they may vanish.", "In our tests on UO₂, CeO₂ and CeF₃, the gap in r²SCAN+U was about 1 to 3 eV too narrow (against the measured gaps in Chen and Kaltsoyannis, J. Phys. Chem. C 126, 11426, 2022; Lukens et al., Chemical Science, 2023; and Itoh et al., Journal of Luminescence, 2009).", "With spin–orbit coupling a gap in r²SCAN+U is usually too narrow, so it needn't be nearer the real one than the gap without.", "r²SCAN+U can choose the wrong magnetic order, or give one to a crystal that really has none."], "caution": "Some of these results are doubtful; see the notes after them.", "values": {"sites": {"Rb": {"Vzz_1e21_V_per_m2": 0.5, "asymmetry": 0.0, "isotope": "87Rb", "quadrupole_coupling_size_MHz": 1.63, "highest_NQR_line_MHz": 0.813}, "Ga": {"Vzz_1e21_V_per_m2": 0.69, "asymmetry": 0.0, "isotope": "69Ga", "quadrupole_coupling_size_MHz": 2.83, "highest_NQR_line_MHz": 1.42}, "U": {"Vzz_1e21_V_per_m2": null}, "Cl": {"Vzz_1e21_V_per_m2": 3.43, "asymmetry": 0.98, "isotope": "35Cl", "quadrupole_coupling_size_MHz": 6.78, "highest_NQR_line_MHz": 3.9}}}, "structure": {"cell": {"a": 7.479, "c": 13.363}, "sites": [["Rb", "2b", 0, 0, 0], ["Ga", "2c", "1/3", "2/3", 0.25], ["U", "2d", "2/3", "1/3", 0.25], ["Cl", "12i", 0.0354, 0.387, 0.6366]], "relaxed_in": "r²SCAN+U (U = 1 eV on uranium)", "starting_structure": "a calculated one from the Alexandria database"}, "ground_state": {"method": "r²SCAN+U", "program": "dft", "energy_above_hull_meV_per_atom": 121, "magnetic_order": "ferromagnetic", "kind_of_order_is_decided_in_this_method": false}, "notes_on_the_results": {"notes": ["In 10²¹ V/m², Vzz comes out as +11.0 (asymmetry 0.00) at U. That isn't given as a value, since the f shell may be partly filled, and this calculation can't be relied on for which of its orbitals are filled.", "By Löwdin's projections, Cl's p orbital along the axis of Vzz holds 1.75 electrons, and the two across it 1.84 each on average. These counts move charge from anions to cations, so they compare only between sites with like neighbours, and to about 0.03 electron. In our tests an imbalance of under 0.2 electron followed the gradient poorly.", "Where the asymmetry is near 1, Vzz's sign and axis say little.", "The remaining notes are on the crystal's structure and ground state.", "The magnetic order is undecided, since the lowest states are too close to rank with confidence. The spins lie 7.5 Å or more apart and hardly couple, so they would be paramagnetic at all but the lowest temperatures.", "The electrons with a U may settle in several states, and this is the lowest that a search found in this cell."]}, "run_times": {"this_property": ["r²SCAN+U single point with electric field gradients (18 atoms, 75 k-points, spin-polarised): 21 s on 16 vCPUs (Intel Xeon).", "r²SCAN+U single point (18 atoms, 75 k-points, spin-polarised): 26 s on 16 vCPUs (Intel Xeon).", "Together these used 13 vCPU-minutes."]}}